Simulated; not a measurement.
{"formula": "Sr3Ag3Al", "space_group": "C2/m", "property": "Bader charges", "method": {"name": "r²SCAN, with Bader's analysis of the density", "program": "our DFT code", "known_error": "In our tests on over 100 crystals, our DFT code's and VASP's mean charges of an element differed by 0.01 e in the median, and by about 0.3 e at most, in perchlorates, where our DFT code's match a calculation with all the electrons."}, "notes": ["Sites are numbered by element in the order of the structure's list, and are given only where an element's atoms differ by 0.05 e or more.", "A Bader charge is not an oxidation state: in a salt it's usually smaller, and in an alloy it also counts how the atoms share the space.", "Our own script averages the atoms' charges, and gives any maximum of the density on a bond between two like atoms of a non-metal or metalloid to those atoms.", "Electrons between the atoms, as in an electride, count as an atom's unless the density has a maximum there."], "values": {"mean_charges_e": {"Sr": 1.29, "Ag": -1.41, "Al": 0.35}, "charges_of_unlike_sites_e": {"Ag1": -1.49, "Ag2": -1.29, "Ag3": -1.43}, "mean_basin_volumes_Å3": {"Sr": 22.9, "Ag": 38.0, "Al": 20.9}}, "structure": {"cell": {"a": 11.874, "b": 4.635, "c": 15.805, "beta": 110.39}, "sites": [["Sr", "4i", 0.0268, 0, 0.3865], ["Sr", "4i", 0.1033, 0, 0.9209], ["Sr", "4i", 0.2488, 0, 0.237], ["Ag", "4i", 0.3586, 0, 0.4588], ["Ag", "4i", 0.396, 0, 0.9197], ["Ag", "4i", 0.4462, 0, 0.7554], ["Al", "4i", 0.2535, 0, 0.5884]], "relaxed_in": "r²SCAN", "starting_structure": "a calculated one from the Alexandria database"}, "ground_state": {"method": "r²SCAN", "program": "our DFT code", "energy_above_hull_meV_per_atom": 24, "magnetic_order": "none"}, "run_times": {"this_property": ["Our DFT code, r²SCAN single point with Bader charges (14 atoms, 288 k-points): 25 s on 16 vCPUs (AMD EPYC)."]}}